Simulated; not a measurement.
{"formula": "Rb2PbPuTe4", "space_group": "P2/m", "property": "magnetic ordering temperature, exchange couplings and magnons", "method": {"name": "r²SCAN+rVV10 fit to collinear orders' energies, with a classical Monte Carlo", "program": "The DFT code and UppASD 6.0.2", "known_error": "Our tests had too few crystals with such spins to give its error."}, "notes": ["The couplings are from the energies of collinear orders, with the relaxed crystal held. 16 runs were made, in cells of up to 32 atoms. The k-meshes have 18 to 48 points.", "The Curie–Weiss temperature is much rougher than an ordering temperature, and can have the wrong sign where couplings compete.", "With the same couplings, quantum spins S would have mean-field and Curie–Weiss temperatures (S + 1)/S times as large as these classical ones.", "The remaining notes are on the crystal's structure and ground state.", "A partly filled 5f shell has several states in r²SCAN, and a calculation can end in one that is up to 0.1 eV per atom above the lowest, with another gap and another ranking of the magnetic orders.", "The ground state's two gaps alone don't show whether spin–orbit coupling has inverted the bands.", "Without spin–orbit coupling, the gap in r²SCAN+rVV10 of a compound of Pb, Bi or Po can be far wider than the real one, as it is in PbTe and Bi₂Te₃.", "r²SCAN+rVV10 can choose the wrong magnetic order, or give one to a crystal that really has none."], "caution": "Some of these results are doubtful; see the notes after them.", "structure": {"cell": {"a": 8.028, "b": 4.632, "c": 8.744, "beta": 107.52}, "sites": [["Rb", "1a", 0, 0, 0], ["Rb", "1e", 0.5, 0.5, 0], ["Pb", "1f", 0, 0.5, 0.5], ["Pu", "1g", 0.5, 0, 0.5], ["Te", "2m", 0.2531, 0, 0.7047], ["Te", "2n", 0.2798, 0.5, 0.2998]], "relaxed_in": "r²SCAN+rVV10", "starting_structure": "a calculated one from the Alexandria database"}, "values": {"neel_temperature_K": null}, "ground_state": {"method": "r²SCAN+rVV10", "program": "dft", "energy_above_hull_meV_per_atom": 29, "magnetic_order": "antiferromagnetic"}, "notes_on_the_results": {"notes": ["Because of the f moments of Pu, none of the figures below is given as a value.", "They are fitted to E = −Σ J e·e over pairs of unit vectors, so a positive J favours parallel spins. There are 5 couplings, out to 9.3 Å, which take in those of longer bonds. Of the couplings, 2 are too small to tell from none, and taken as none. The fit misses the energies by 0.16 meV per spin, where those energies span 4.9 meV per spin. So large a misfit could hide weak couplings that matter, so the results are rough. The spins are Pu 4.0 μB, by the orders' net moments. Spin–orbit coupling is left out, and the functional describes the f moments of Pu badly, so what follows may be far from the truth.", "The chief couplings in meV, each with the first atom's number of such neighbours and how their spins lie: Pu–Pu +0.73 (2 at 4.63 Å, parallel), −1.68 (2 at 8.03 Å, opposed), +0.15 (4 at 9.27 Å, opposed).", "All of one atom's couplings add up to: Pu +4.22 meV. In such a sum each counts as positive where it favours this order. In the model, parallel spins lie 2.8 meV per spin above this order, with the structure held.", "In the model this order is stable against every small turn, so no spiral, canting or other order lies lower.", "In a classical Monte Carlo (UppASD) it orders at 5.4 K, against 16 K in mean field. In one direction its order has next to no stiffness, since its layers or chains are hardly coupled or since couplings cancel, and a lone layer or chain of such spins never quite orders. So the Monte Carlo's figure is only an estimate: the temperature at which the order spreads across the finite sample that was simulated, or across one of its layers. Whether and where the real crystal orders would depend on its anisotropy and on quantum fluctuations, which are left out. The Curie–Weiss temperature is −5.0 K for these classical spins.", "Magnons, by UppASD's linear spin-wave theory without anisotropy: their band is 2.8 meV wide, and long waves travel at 1.7 km/s in the fastest direction. The long waves' speed in the slowest direction couldn't be settled.", "The remaining notes are on the crystal's structure and ground state.", "The ground state's moments on plutonium are the spins alone, without the orbital moments that spin–orbit coupling brings. The real moments on plutonium, and their order, may be quite different, or they may vanish."]}, "run_times": {"this_property": ["r²SCAN+rVV10 single point, 16 runs (spin-polarised): from 66 s (16 atoms, 36 k-points) to 26 min (32 atoms, 24 k-points) on 16 vCPUs (Intel Xeon), summing to 1.8 h.", "UppASD, classical Heisenberg Monte Carlo temperature scan with the model's ground state and spin waves (2 spins and 8 couplings per cell, supercells of some thousands of spins): 31 s on 16 vCPUs (AMD EPYC).", "Together these used 30 vCPU-hours."]}}